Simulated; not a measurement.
{"formula": "GeS2", "space_group": "I4_1/acd", "property": "Seebeck coefficient against doping and temperature", "of": {"carriers": "electrons"}, "method": {"name": "Boltzmann equation at a constant relaxation time, on r²SCAN's bands with spin–orbit coupling and without rVV10", "program": "The DFT code and BoltzTraP2 26.3.1", "known_error": "In our only tests with gaps over 1 eV in r²SCAN, on three oxides and TiCoSb, whose gaps reach 2.2 eV, it fell short of all 14 measured coefficients, typically by a third. Our checks add no k-points between the lines that a note describes, so a value can occasionally be off by several times what they show, above all where many bands cross near an edge, as in a supercell."}, "notes": ["Each mass is that of one parabolic band with as many electrons and the same conductivity or Seebeck coefficient.", "The values without an axis are for grains of all orientations side by side.", "While one sign of carrier conducts, the coefficient depends on how the relaxation time changes with energy, and not on its length. The second set of values has scattering in proportion to the density of states, which in doped crystals missed measurements by more, nearly always falling short, and sometimes had the wrong sign.", "Doping only moves the Fermi level in the static crystal's bands, which is crude at 10²¹ per cm³. Phonon drag and polarons are left out, and whether the crystal can be so doped or so heated isn't calculated.", "The remaining notes are on the crystal's structure and ground state.", "The gap in r²SCAN+rVV10 is typically 20 to 30% too narrow, by our tests."], "structure": {"origin_choice": 2, "cell": {"a": 11.046, "c": 18.837}, "sites": [["Ge", "32g", 0.0943, 0.1247, 0.3109], ["S", "16d", 0, 0.25, 0.0137], ["S", "16e", 0.2125, 0, 0.25], ["S", "32g", 0.0307, 0.0136, 0.8759]], "relaxed_in": "r²SCAN+rVV10", "starting_structure": "a calculated one from the Materials Project"}, "values": {"net_doping_per_cm3": [1e+18, 1e+19, 1e+20, 1e+21], "seebeck_coefficient_microvolt_per_K": {"300 K": [-490, -295, -122, -59], "600 K": [-603, -407, -223, -98], "900 K": [-680, -482, -290, -130]}, "seebeck_coefficient_with_scattering_by_density_of_states_microvolt_per_K": {"300 K": [-448, -254, -79, 10], "600 K": [-528, -330, -139, -1], "900 K": [-587, -389, -195, -32]}, "seebeck_coefficient_by_axis_microvolt_per_K": {"a": {"300 K": [-491, -295, -118, -48], "600 K": [-592, -395, -210, -79], "900 K": [-661, -463, -271, -107]}, "c": {"300 K": [-489, -295, -139, null], "600 K": [-641, -445, -266, null], "900 K": [-728, -530, -338, null]}}, "conductivity_over_relaxation_time_1e18_per_ohm_m_s": {"300 K": [0.036, 0.36, 3.3, 24], "600 K": [0.03, 0.3, 2.8, 20], "900 K": [0.023, 0.23, 2.2, 17]}, "conductivity_over_relaxation_time_by_axis_1e18_per_ohm_m_s": {"a": {"300 K": [0.044, 0.44, 4.0, 24], "600 K": [0.035, 0.35, 3.2, 20], "900 K": [0.025, 0.25, 2.4, 16]}, "c": {"300 K": [0.021, 0.21, 1.9, 22], "600 K": [0.02, 0.2, 2.0, 20], "900 K": [0.019, 0.19, 1.9, null]}}, "fermi_level_above_the_conduction_band_bottom_eV": {"300 K": [-0.09, -0.02, 0.06, 0.24], "600 K": [-0.23, -0.11, 0.02, 0.21], "900 K": [-0.42, -0.24, -0.05, 0.17]}, "conductivity_mass_in_electron_masses": {"300 K": [0.77, 0.78, 0.85, 1.2], "600 K": [0.93, 0.94, 0.99, 1.4], "900 K": [1.2, 1.2, 1.3, 1.7]}, "seebeck_mass_in_electron_masses": {"300 K": [0.98, 0.98, 0.99, 2.0], "600 K": [1.2, 1.2, 1.3, 1.7], "900 K": [1.4, 1.4, 1.5, 1.7]}, "highest_power_factor_over_relaxation_time_1e10_W_per_m_K2_s": {"300 K": 8.5, "600 K": 20, "900 K": 29}, "doping_at_that_power_factor_per_cm3": {"300 K": 8e+20, "600 K": 6e+20, "900 K": 6e+20}, "seebeck_coefficient_at_that_power_factor_microvolt_per_K": {"300 K": -66, "600 K": -122, "900 K": -159}, "with_a_coefficient_of_at_least_100_microvolt_per_K": {"highest_power_factor_over_relaxation_time_1e10_W_per_m_K2_s": {"300 K": null}, "doping_at_that_power_factor_per_cm3": {"300 K": null}, "seebeck_coefficient_at_that_power_factor_microvolt_per_K": {"300 K": null}}, "gap_of_these_bands_eV": 2.57}, "ground_state": {"method": "r²SCAN+rVV10", "program": "dft", "energy_above_hull_meV_per_atom": 0, "magnetic_order": "none"}, "notes_on_the_results": {"notes": ["The bands have a gap of 2.57 eV, against a gap of 2.57 eV without spin–orbit coupling.", "Within 0.3 eV of their bottom, the conduction bands have minima at a point near k = (0, 0, 0.33) (2 valleys), at Γ (one valley, shared by 2 bands, 0.14 eV higher) and at Γ (one valley, shared by 2 bands, 0.23 eV higher). Here k is in the reciprocal axes of the conventional cell. Valleys with a barrier of under 15 meV between them count as one. Where two bands cross, the interpolation can make the crossing look like a valley.", "The sums count the calculated bands' states within 1.2 eV of the band edges, with BoltzTraP2's limit on the Fermi function's argument (fd._FD_XMAX) set to 60. For the second set, our script finds the mean squared velocity at each energy in bins of 0.005 meV, on up to eight randomly shifted k-meshes.", "BoltzTraP2 interpolated the bands from 413 k-points that symmetry leaves distinct, and misses further points near the edges by about 1 meV. The crystal's lattice planes lie up to 9.5 Å apart, so each k-point near a band edge was put on a line of 16 across the zone, at right angles to those planes. As a check, the sums were repeated with lines of half as many, with other random shifts. That changes the given tables of Seebeck coefficients and conductivities by 4% or less, with a coefficient's size taken as at least 86 μV/K and at most 500. Any that it changes by over 5%, or doesn't give, is null, as is an axis's coefficient wherever its conductivity is. So is any mass or power factor that rests on one, or itself changes by over 10%, or whose best doping isn't settled.", "The highest power factor is sought among the dopings of 10¹⁷ to 10²¹ per cm³ that give the coefficient the carriers' own sign, and leave the Fermi level within 0.5 eV of the gap. At 300 K its coefficient is under 100 μV/K in size, so the carriers' own conduction of heat would leave a poor thermoelectric."]}, "run_times": {"this_property": ["r²SCAN single point (48 atoms, 2×2×2 k-mesh): 22 s on 4 vCPUs (AMD EPYC).", "r²SCAN single point (48 atoms, 32 k-points): 20 s on 16 vCPUs (AMD EPYC).", "r²SCAN single point with band energies, 3 runs (48 atoms, 2×2×2 k-mesh): from 20 s (bands at 6 k-points) to 40 s (bands at 31 k-points) on 16 vCPUs (AMD EPYC), summing to 84 s.", "r²SCAN+SOC single point with band energies, 3 runs (48 atoms, 2×2×2 k-mesh): from 67 s (bands at 29 k-points) to 3.8 min (bands at 44 k-points) on 16 vCPUs, summing to 6.0 min.", "r²SCAN+SOC single point with band energies, 4 runs (48 atoms, 2×2×2 k-mesh): from 4.1 min to 14 min (both of those: bands at 90 k-points) on 16 vCPUs (Intel Xeon), summing to 30 min.", "BoltzTraP2, band interpolation and Boltzmann transport, 2 runs (48 atoms, 42 bands): 19 s (413 irreducible k-points) and 20 s (213 irreducible k-points) on 4 vCPUs (AMD EPYC).", "BoltzTraP2, band interpolation and search for valleys (48 atoms, 42 bands, 61 irreducible k-points): 2 s on 4 vCPUs (Intel Xeon).", "Together these used 10 vCPU-hours."]}}